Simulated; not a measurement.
{"film": "amorphous In–Ga–Zn oxide (In:Ga:Zn = 4:2:3)", "defect": "one added H", "method": "Plane-wave PAW DFT in VASP 6.6.1, with the potentials In_d, Ga_d_GW, Zn, O and H, at 450 eV, in a periodic amorphous cell of about 72 metal atoms, made self-consistent at the one k-point (¼, ¼, ¼). Each run begins with a rough one in PBEsol, which in a charged cell gives a BRMIX warning, as it starts from neutral atoms. Every run is a single point at a structure that r²SCAN relaxed in our DFT code, in a cell that a learned potential had quenched. A defect's structure is a minimum from a search about one site. It needn't be the lowest there, nor its charge the stable one. The cell has one defect for about 100 O, and a uniform background cancels any charge. Its O are matched to the perfect film's by the least movement, which also names any vacant site, and a distance from the defect is from the nearest of that site and its H. r²SCAN and LAK are meta-GGAs, and HSE06 is a screened hybrid. A shift is a core electron's binding energy, as XPS sees it, less its element's mean in the perfect cell. An initial-state shift has no hole, and is that of the depth of r²SCAN's 1s level, for the metals too. A shift with the hole comes from the cost in total energy of taking an electron from one atom's O 1s, In 3d, Ga 2p or Zn 2p shell and out of the cell, while the valence electrons relax, without spin, and the atoms and the other core electrons are held. That cost less the 1s level's depth is set against its mean over eight O, or two atoms of that metal, drawn at random from the perfect cell, and the difference is added to the initial-state shift. A defect's cell is aligned with the perfect one on the levels of the half of the atoms that lie furthest from the defect. The atoms described are any hydroxyl's O, the nearest metal to any H on metal and, where electrons are trapped, the nearby metal or pair of metals whose spheres gain most s electrons in r²SCAN. Beside an H, those must also match the metals that hold the electrons in our DFT code. If that leaves no O or no metal, the most changed one is added, which is that within 4 Å whose 1s level the defect moves most, up or down. In, Ga and Zn count as bonded to O within 2.65, 2.35 and 2.5 Å, and to H within 2.45, 2.2 and 2.25, and H to O within 1.3.", "film's_making": "The film is modelled by 6 cubic, periodic and stoichiometric cells of 168 atoms, with no surface and no hydrogen of their own. A learned potential cooled each from a melt, at 10 K/ps from 1,900 to 700 K, at no pressure. 2 more of this film's cells were dropped for beginning to crystallise. r²SCAN relaxed the cells to zero pressure, though a cube keeps a shear stress of about 1 GPa, and aged them: it put a vacancy (neutral, and +2) or a proton at each O, or a hydride beside each metal atom, relaxed, undid that and relaxed again, and kept any form that was over 0.04 eV lower with no O–O or metal–metal bond. A wider search can still find lower ones. A sputtered or ALD film isn't made so, and its structure may differ.", "known_errors": "An initial-state shift can have the wrong sign beside a defect: in our first 450 or so defects, r²SCAN's hole added 0.4 to 1.0 eV at a hydroxyl, and took 0.3 to 1.0 eV from a metal with trapped electrons, 0.2 ± 0.1 from a hydride's metal and 0.1 ± 0.2 from an O beside a vacancy. Beside a charged defect that was alone, with no free carriers, the shifts would be roughly 0.2 eV higher for each positive charge and lower for each negative one, which can be 100% of them, and that isn't added. The few drawn atoms leave the zero of the shifts with a hole unsure by about 0.04 eV, or 8% of a shift of 0.5 eV. In five defects' cells, a cutoff of 600 eV or four k-points moved r²SCAN's shifts by at most 0.01 eV, or 2% of their mean size. Between gases, such shifts were within about 5% of those of PySCF with all electrons, though each metal had only two or three gases. No larger cell was tried, and no second code has repeated a film.", "lab_check": "Against hydroxyls' measured O 1s shifts in eight crystalline hydroxides and oxyhydroxides, r²SCAN's were 14% (0.16 eV) off on average, mostly too small, which passes our bar of 25%. LAK's and HSE06's were 12% off. In amorphous InGaZnO₄, ZnGa₂O₄ and ZnAl₂O₄, seven separations of O 1s from a metal's line, less the same in that metal's own oxide, were 92% (0.23 eV) off in r²SCAN, which misses that bar, though the sources themselves scatter by 0.1 to 0.3 eV. The shifts of metal–metal bonds in GaSe and InSe had the right sign and were 33% too small, but are too few for a test. No shift at a vacancy or a hydride was checked.", "series": "XPS shifts: added H atoms in amorphous In–Ga–Zn oxide (In:Ga:Zn = 4:2:3)", "cell": {"name": "cell 2, site 107", "atoms_with_no_defect": "In32 Ga16 Zn24 O96", "side_Å": 12.93, "film's_density_g/cm³": 6.04}, "charge": "−1", "hydrogen_is": "H on metal", "atoms_within_4_Å_of_the_defect_or_described_below,_by_their_numbers_in_this_cell,_xyz_in_Å": "H 168: 0.00 0.00 0.00; Zn 59: -0.54 1.43 0.72; In 18: -0.04 -1.86 -0.60; Ga 42: 2.41 0.35 0.64; O 115: 1.62 1.94 0.17; O 150: -2.15 -0.97 -0.94; O 107: 2.27 -1.14 -0.48; O 126: -0.16 -2.21 1.54; O 152: -0.85 2.54 -0.81; O 103: 1.70 -0.13 2.27; O 117: -2.28 0.60 1.62; O 118: -0.06 -1.42 -2.68; Zn 56: -1.46 -0.95 2.50; In 17: 1.02 2.29 -1.86; In 24: -1.60 0.04 -2.78; Ga 40: 1.34 -1.86 2.61; O 160: -0.53 2.49 2.39; O 110: 0.01 1.31 -3.37; In 25: -3.77 -0.07 0.25; Zn 51: 3.14 -0.53 -2.20; O 101: 2.98 1.43 -2.20", "about_this_form": ["This form came from a search for H on metal, which usually isn't the lowest at this charge: in r²SCAN a hydroxyl beside a metal–metal bond is often lower.", "The film doesn't go back once this defect is undone, so its changes include a lasting rearrangement."], "atoms": [{"line": "O 1s of atom 160", "is": "the most changed O within 4 Å", "neighbours_(and_how_many_O_each_metal_has)": "Ga at 1.86 Å (4 O), Ga at 1.94 Å (6 O), Zn at 1.98 Å (4 O), In at 2.40 Å (6 O)", "from_the_defect_Å": 3.49, "in_the_perfect_film": "Ga at 1.89 Å (5 O), Ga at 1.89 Å (5 O), Zn at 1.92 Å (4 O), In at 2.45 Å (6 O)", "moved_from_there_Å": 0.39, "initial-state_shift_in_r²SCAN_eV": 0.22, "of_which_the_change_from_the_perfect_film_eV": -0.49, "shift_with_the_hole_eV": {"r²SCAN": 0.36, "LAK": 0.34, "HSE06": 0.34}}, {"line": "Zn 2p of atom 59", "is": "the nearest metal to an H on metal", "neighbours": "O at 1.92, 1.98, 2.13 and 2.29 Å; H at 1.69 Å; nearest metal Ga at 2.99 Å", "from_the_defect_Å": 1.69, "in_the_perfect_film": "O at 1.86, 1.92, 2.02 and 2.02 Å; nearest metal Ga at 2.87 Å", "moved_from_there_Å": 1.39, "initial-state_shift_in_r²SCAN_eV": 0.21, "of_which_the_change_from_the_perfect_film_eV": -0.09, "shift_with_the_hole_eV": {"r²SCAN": -0.04, "LAK": -0.08, "HSE06": -0.07}}], "other_atoms_within_4_Å": {"columns": "the atom (and its neighbours), its distance from the defect in Å, its initial-state shift in r²SCAN, and the change in that from the perfect film, in eV", "rows": ["In 18 (5 O and 1 H, was 5 O) 1.95 0.44 -0.19", "Ga 42 (4 O) 2.52 0.12 -0.17", "O 115 (In2GaZn) 2.53 0.03 -0.44", "O 150 (In4) 2.54 -0.14 -0.13", "O 107 (InGaZn2) 2.59 0.58 -0.25", "O 126 (In2GaZn) 2.70 0.30 -0.35", "O 152 (InGaZn) 2.80 -0.30 -0.34", "O 103 (InGa2) 2.84 0.28 -0.14", "O 117 (InGaZn2, was InGaZn) 2.86 0.04 0.24", "O 118 (In2Ga) 3.03 -0.41 -0.12", "Zn 56 (4 O) 3.05 0.12 0.18", "In 17 (5 O) 3.12 -0.01 -0.14", "In 24 (5 O) 3.21 -0.08 0.02", "Ga 40 (4 O) 3.47 0.09 -0.17", "O 110 (In3) 3.61 -0.27 -0.02", "In 25 (6 O) 3.78 0.10 0.08", "Zn 51 (4 O) 3.87 0.02 -0.06", "O 101 (In2Zn2) 3.97 0.08 -0.10"]}, "initial-state_shifts_in_r²SCAN_of_the_cell's_96_O": {"mean_change_from_the_perfect_film_of_the_11_within_4_Å_eV": -0.19, "greatest_eV": {"here": 0.6, "at_the_same_sites_in_the_perfect_film": 0.83}, "number_over_+0.8_eV": {"here": 0, "at_the_same_sites_in_the_perfect_film": 1}}, "rough_addition_to_the_shifts_beside_the_defect_if_it_were_alone,_with_no_background_or_free_carriers,_as_a_point_charge_in_the_film's_calculated_static_permittivity_eV": -0.2, "mean_seconds_for_one_hole_on_16_vCPUs,_with_the_last_two_starting_from_r²SCAN's_orbitals": {"the start in PBEsol": 240, "r²SCAN": 354, "LAK": 476, "HSE06": 2228}, "run_times": ["r²SCAN ground state, with core levels and field gradients, in VASP, 2 runs (168 to 169 atoms): 508 to 734 s each on 16 vCPUs (AMD EPYC, Intel Xeon).", "single points with a core hole in r²SCAN, then LAK, then HSE06, in VASP, 2 runs (169 atoms): 2,695 to 3,904 s each on 16 vCPUs (AMD EPYC, Intel Xeon).", "LAK ground state, with core levels and field gradients, in VASP (169 atoms): 643 s on 16 vCPUs (Intel Xeon).", "HSE06 ground state, with core levels and field gradients, in VASP (169 atoms): 3,944 s on 16 vCPUs (AMD EPYC)."]}